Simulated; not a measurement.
{"formula": "TlCrO3", "space_group": "Pnma", "property": "Bader charges", "method": {"name": "r²SCAN+U (U = 1 eV on Cr), with Bader's analysis of the density", "program": "our DFT code", "known_error": "In our tests on over 100 crystals, our DFT code's and VASP's mean charges of an element differed by 0.01 e in the median, and by about 0.3 e at most, in perchlorates, where our DFT code's match a calculation with all the electrons."}, "notes": ["A Bader charge is not an oxidation state: in a salt it's usually smaller, and in an alloy it also counts how the atoms share the space.", "Our own script averages the atoms' charges, and gives any maximum of the density on a bond between two like atoms of a non-metal or metalloid to those atoms.", "The values leave out spin–orbit coupling.", "The remaining notes are on the crystal's structure and ground state.", "In our tests on oxides, the gap in r²SCAN with a U missed measured ones by 0.5 eV on average, and was about as often too wide as too narrow.", "r²SCAN+U can choose the wrong magnetic order, or give one to a crystal that really has none."], "values": {"mean_charges_e": {"Tl": 1.61, "Cr": 1.89, "O": -1.17}, "mean_basin_volumes_Å3": {"Tl": 14.7, "Cr": 7.5, "O": 11.1}}, "structure": {"cell": {"a": 5.43, "b": 7.675, "c": 5.323}, "sites": [["Tl", "4c", 0.0477, 0.25, 0.4853], ["Cr", "4a", 0, 0, 0], ["O", "4c", 0.4525, 0.25, 0.6068], ["O", "8d", 0.2014, 0.5571, 0.699]], "relaxed_in": "r²SCAN+U (U = 1 eV on Cr)", "starting_structure": "a calculated one from the Materials Project"}, "ground_state": {"method": "r²SCAN+U", "program": "our DFT code", "energy_above_hull_meV_per_atom": 50, "magnetic_order": "antiferromagnetic"}, "run_times": {"this_property": ["Our DFT code, r²SCAN+U single point with Bader charges (20 atoms, 200 k-points, spin-polarised): 34 s on 16 vCPUs (AMD EPYC)."]}}